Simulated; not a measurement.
{"formula": "Ca4RhAg2", "space_group": "R-3m", "property": "relaxed structure and formation energy", "method": {"name": "r²SCAN", "program": "dft", "known_error": "On alloys and other crystals with few anions or none in our tests, it missed measured formation enthalpies by 0.05 eV per atom and volumes by 1.5% on average. Its competing phases and elements may have used any of our builds. Put on one zero, their energies agreed within 0.13 meV per atom in nine of ten, but about one magnetic run in fifty ended in another state."}, "notes": ["A learned potential took the relaxation's first steps, and DFT finished it. No distortion of lower symmetry was looked for, except any that an order of spins or orbitals brings, so the crystal may be unstable against one.", "The hull is built from a list of measured and predicted phases of these elements, in the same method. Most of those were relaxed by a learned potential and then loosely by DFT, which in a few left the potential's cell as it was.", "In our tests the cohesive energies of 22 transition metals missed by 0.4 eV per atom on average, and a compound carries its elements' errors in proportion.", "The states at the Fermi level are averaged over about 0.1 eV.", "A label such as Ca1 counts that element's sites, in the structure's order.", "The formation energy is relative to fcc Ca, fcc Rh and fcc Ag.", "Our list of phases has no other structure of this formula, so none was compared."], "structure": {"cell": {"a": 5.063, "c": 25.037}, "sites": [["Ca", "6c", 0, 0, 0.1207], ["Ca", "6c", 0, 0, 0.371], ["Rh", "3a", 0, 0, 0], ["Ag", "6c", 0, 0, 0.2513]], "relaxed_in": "r²SCAN", "before_relaxation": {"source": "a calculated one from the Alexandria database", "space_group": "R-3m", "cell": {"a": 5.106, "c": 25.093}, "sites": [["Ca", "6c", 0, 0, 0.1207], ["Ca", "6c", 0, 0, 0.371], ["Rh", "3a", 0, 0, 0], ["Ag", "6c", 0, 0, 0.2503]]}}, "values": {"formation_energy_eV_per_atom": -0.255, "energy_above_hull_meV_per_atom": 73, "cohesive_energy_eV_per_atom": 3.04, "band_gap_eV": 0.0, "states_at_fermi_level_per_eV_per_atom": 0.46, "unenhanced_sommerfeld_coefficient_mJ_per_K2_per_mol_of_atoms": 1.07, "density_g_per_cm3": 4.29, "volume_Å3_per_atom": 26.47, "magnetic_order": "none", "dimensions_of_bonding": 3, "is_polar": false, "nearest_neighbours_Å": {"Ca–Ag": 3.0, "Ca–Rh": 3.02}, "neighbours": {"Ca1": "1 Rh at 3.02 Å, 4 Ag (3 at 3.08 and 1 at 3.27 Å) and 6 Ca (3 at 3.59 and 3 at 3.72 Å)", "Ca2": "4 Ag (1 at 3.00 and 3 at 3.13 Å), 3 Rh at 3.07 Å and 6 Ca (3 at 3.48 and 3 at 3.59 Å)", "Rh": "8 Ca (2 at 3.02 and 6 at 3.07 Å) and 6 Ag at 3.57 Å", "Ag": "8 Ca at 3.00 to 3.27 Å and 3 Rh at 3.57 Å"}, "lowest_mixture_of_other_formulas": [{"formula": "Ca5Rh2Ag", "space_group": "I4/mcm", "share_of_atoms": 0.571, "formation_energy_eV_per_atom": -0.346, "structure_is_by_analogy": true}, {"formula": "CaAg", "space_group": "Cmcm", "share_of_atoms": 0.429, "formation_energy_eV_per_atom": -0.306, "structure_is_from": "the Materials Project"}], "energy_above_that_mixture_meV_per_atom": 73}, "notes_on_the_results": {"notes": ["No lower state came from starting with parallel spins."]}, "run_times": {"relaxation_and_ground_state": ["The learned potential PET-MAD, first guess at the structure, which DFT may not use (7 atoms): 16 s on 4 vCPUs (AMD EPYC).", "r²SCAN single point, 5 runs (7 atoms): from 7 s (196 k-points, light settings) to 14 s (196 k-points, spin-polarised, light settings) on 4 vCPUs (AMD EPYC), summing to 54 s.", "r²SCAN relaxation (7 atoms, 242 k-points, 5 steps): 14 s on 4 vCPUs (AMD EPYC).", "r²SCAN single point with band energies (7 atoms, 256 k-points, bands at 150 k-points): 7 s on 16 vCPUs (AMD EPYC).", "Together these used 7.5 vCPU-minutes."]}}